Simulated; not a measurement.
{"material": "amorphous Sc₀.₉P₀.₁O₁.₆ on GaN", "family": "amorphous insulators on GaN and silicon carbide", "design": {"channel": "GaN", "host": "Sc", "guest": "P", "share": 0.1, "nitrogen": 0}, "what": "one periodic stack of amorphous Sc₀.₉P₀.₁O₁.₆ and GaN(0001), with two interfaces", "formula": "Ga120Sc38H18N120O76P4", "method": "Quenched from the melt with the learned potential PET-MAD, and partly relaxed in r²SCAN with the channel's inner planes held. The barriers use this stack's line-up, HSE06 edges for the channel, and dielectric-dependent PBE0 edges for the vibrating glass. The channel is two mirrored halves, whose backs are capped with hydrogen and face each other across a gap.", "check_against_measurements": {"summary": "Barriers for holes were compared with 18 photoemission values from three groups, mostly of simple oxides on GaN. A change of insulator within one group's values was 0.63 eV off, against 1.03 eV for predicting no change, but among the metal oxides alone it was hardly better than predicting no change. Barriers for electrons failed the same check (1.6 eV off, no better than no change), and oxynitrides, the interface's own dipole and the other properties are unchecked.", "properties": {"barrier for holes": {"bar": "missed, with an error in a change of 0.63 eV, where 0.5 was allowed and predicting no change gives 1.03", "least_change_taken_as_resolved": "0.65 eV"}}, "failed": {"barrier for electrons": "an error in a change of 1.63 eV, against a bar of 0.50 and 1.60 for predicting no change"}}, "known_limit": "Against 12 measured cases on GaN and SiC, ten of this method's conduction edges were within about 0.8 eV, as often high as low. MgO's was about 3 eV too low, and that of an oxide of Al and Ti 1.5 eV too high. So a change in the barrier for electrons between insulators was no better than predicting none.", "caveats": ["By our own rule, a cell is partly crystallised if its cations' strongest Bragg peak is over half a perfect crystal's. Glassy ones have 0.15 to 0.4 of it, and some lie between.", "The hybrid's gaps of these glasses can miss those of real films by about 2 eV either way. Silica's is 9.9 eV against a measured 8.9 (Afanas'ev and Stesmans, 2000), and MgO's barriers on GaN are 2.3 eV for holes and 0.1 for electrons, against a measured 1.2 and 2.8 (Supardan and colleagues, 2019)."], "quench_ps": 13.8, "partly_crystallised": false, "strongest_bragg_peak_of_the_cations": 0.227, "barriers_ev": {"electrons": 1.771, "holes": 1.431}, "r2scan_gap_at_one_k_point_ev": 2.298, "largest_force_left_ev_angstrom": 0.094, "structure_from_learned_potential": {"lattice_angstrom": [[9.567, 5.524, 0.0], [-9.567, 5.524, 0.0], [0.0, 0.0, 47.42]], "sites_fractional": [["Ga", 0.9956, 0.4996, 0.5911], ["Ga", 0.1616, 0.8335, 0.5932], ["Ga", 0.9973, 0.999, 0.5931], ["Ga", 0.1673, 0.3339, 0.5897], ["Ga", 0.3302, 0.6663, 0.5918], ["Ga", 0.3306, 0.1645, 0.5913], ["Ga", 0.4986, 0.5014, 0.5903], ["Ga", 0.6639, 0.8338, 0.5921], ["Ga", 0.4943, 0.9973, 0.5924], ["Ga", 0.6602, 0.3292, 0.5908], ["Ga", 0.8307, 0.6704, 0.5929], ["Ga", 0.8272, 0.1631, 0.591], ["N", 0.1629, 0.6668, 0.5789], ["N", 0.3297, 0.9981, 0.5783], ["N", 0.1635, 0.1639, 0.5782], ["N", 0.3314, 0.5019, 0.5772], ["N", 0.498, 0.8337, 0.5783], ["N", 0.4954, 0.3323, 0.5777], ["N", 0.6654, 0.6688, 0.5781], ["N", 0.8314, 0.9985, 0.5784], ["N", 0.6613, 0.1631, 0.5779], ["N", 0.8282, 0.5008, 0.5787], ["N", 0.9972, 0.833, 0.5784], ["N", 0.9965, 0.3316, 0.5783], ["Ga", 0.1665, 0.6672, 0.5374], ["Ga", 0.3329, 0.9994, 0.5372], ["Ga", 0.166, 0.1656, 0.537], ["Ga", 0.3333, 0.5008, 0.5365], ["Ga", 0.5001, 0.8336, 0.5372], ["Ga", 0.4992, 0.333, 0.5367], ["Ga", 0.6672, 0.6674, 0.537], ["Ga", 0.8334, 0.9995, 0.5372], ["Ga", 0.6657, 0.1658, 0.5368], ["Ga", 0.8326, 0.5006, 0.5373], ["Ga", 0.9999, 0.8332, 0.5374], ["Ga", 0.9994, 0.3331, 0.5369], ["N", 0.0, 0.5, 0.5234], ["N", 0.1667, 0.8333, 0.5234], ["N", 0.0, 0.0, 0.5234], ["N", 0.1667, 0.3333, 0.5234], ["N", 0.3333, 0.6667, 0.5234], ["N", 0.3333, 0.1667, 0.5234], ["N", 0.5, 0.5, 0.5234], ["N", 0.6667, 0.8333, 0.5234], ["N", 0.5, 0.0, 0.5234], ["N", 0.6667, 0.3333, 0.5234], ["N", 0.8333, 0.6667, 0.5234], ["N", 0.8333, 0.1667, 0.5234], ["Ga", 0.0, 0.5, 0.4821], ["Ga", 0.1667, 0.8333, 0.4821], ["Ga", 0.0, 0.0, 0.4821], ["Ga", 0.1667, 0.3333, 0.4821], ["Ga", 0.3333, 0.6667, 0.4821], ["Ga", 0.3333, 0.1667, 0.4821], ["Ga", 0.5, 0.5, 0.4821], ["Ga", 0.6667, 0.8333, 0.4821], ["Ga", 0.5, 0.0, 0.4821], ["Ga", 0.6667, 0.3333, 0.4821], ["Ga", 0.8333, 0.6667, 0.4821], ["Ga", 0.8333, 0.1667, 0.4821], ["N", 0.1667, 0.6667, 0.4686], ["N", 0.3333, 1.0, 0.4686], ["N", 0.1667, 0.1667, 0.4686], ["N", 0.3333, 0.5, 0.4686], ["N", 0.5, 0.8333, 0.4686], ["N", 0.5, 0.3333, 0.4686], ["N", 0.6667, 0.6667, 0.4686], ["N", 0.8333, 1.0, 0.4686], ["N", 0.6667, 0.1667, 0.4686], ["N", 0.8333, 0.5, 0.4686], ["N", 0.0, 0.8333, 0.4686], ["N", 1.0, 0.3333, 0.4686], ["Ga", 0.1667, 0.6667, 0.4274], ["Ga", 0.3333, 1.0, 0.4274], ["Ga", 0.1667, 0.1667, 0.4274], ["Ga", 0.3333, 0.5, 0.4274], ["Ga", 0.5, 0.8333, 0.4274], ["Ga", 0.5, 0.3333, 0.4274], ["Ga", 0.6667, 0.6667, 0.4274], ["Ga", 0.8333, 1.0, 0.4274], ["Ga", 0.6667, 0.1667, 0.4274], ["Ga", 0.8333, 0.5, 0.4274], ["Ga", 0.0, 0.8333, 0.4274], ["Ga", 1.0, 0.3333, 0.4274], ["N", 0.0, 0.5, 0.4139], ["N", 0.1667, 0.8333, 0.4139], ["N", 0.0, 0.0, 0.4139], ["N", 0.1667, 0.3333, 0.4139], ["N", 0.3333, 0.6667, 0.4139], ["N", 0.3333, 0.1667, 0.4139], ["N", 0.5, 0.5, 0.4139], ["N", 0.6667, 0.8333, 0.4139], ["N", 0.5, 0.0, 0.4139], ["N", 0.6667, 0.3333, 0.4139], ["N", 0.8333, 0.6667, 0.4139], ["N", 0.8333, 0.1667, 0.4139], ["Ga", 0.0, 0.5, 0.3726], ["Ga", 0.1667, 0.8333, 0.3726], ["Ga", 0.0, 0.0, 0.3726], ["Ga", 0.1667, 0.3333, 0.3726], ["Ga", 0.3333, 0.6667, 0.3726], ["Ga", 0.3333, 0.1667, 0.3726], ["Ga", 0.5, 0.5, 0.3726], ["Ga", 0.6667, 0.8333, 0.3726], ["Ga", 0.5, 0.0, 0.3726], ["Ga", 0.6667, 0.3333, 0.3726], ["Ga", 0.8333, 0.6667, 0.3726], ["Ga", 0.8333, 0.1667, 0.3726], ["N", 0.1667, 0.6667, 0.3591], ["N", 0.3333, 1.0, 0.3591], ["N", 0.1667, 0.1667, 0.3591], ["N", 0.3333, 0.5, 0.3591], ["N", 0.5, 0.8333, 0.3591], ["N", 0.5, 0.3333, 0.3591], ["N", 0.6667, 0.6667, 0.3591], ["N", 0.8333, 1.0, 0.3591], ["N", 0.6667, 0.1667, 0.3591], ["N", 0.8333, 0.5, 0.3591], ["N", 0.0, 0.8333, 0.3591], ["N", 1.0, 0.3333, 0.3591], ["H", 0.3333, 1.0, 0.3376], ["H", 0.1667, 0.1667, 0.3376], ["H", 0.3333, 0.5, 0.3376], ["H", 0.5, 0.8333, 0.3376], ["H", 0.6667, 0.6667, 0.3376], ["H", 0.6667, 0.1667, 0.3376], ["H", 0.8333, 0.5, 0.3376], ["H", 0.0, 0.8333, 0.3376], ["H", 1.0, 0.3333, 0.3376], ["Ga", 0.0058, 0.5087, 0.9997], ["Ga", 0.1665, 0.8342, 0.003], ["Ga", 0.9993, 0.9998, 0.0043], ["Ga", 0.1681, 0.3345, 0.9999], ["Ga", 0.3379, 0.668, 0.0005], ["Ga", 0.3309, 0.1647, 0.999], ["Ga", 0.5045, 0.4981, 0.9989], ["Ga", 0.6658, 0.8354, 0.9993], ["Ga", 0.5021, 0.0005, 0.9985], ["Ga", 0.6741, 0.3342, 0.999], ["Ga", 0.8314, 0.6656, 0.005], ["Ga", 0.8363, 0.1701, 0.9966], ["N", 0.1722, 0.6703, 0.014], ["N", 0.335, 0.001, 0.0133], ["N", 0.1669, 0.1674, 0.014], ["N", 0.3372, 0.4992, 0.0133], ["N", 0.5011, 0.8358, 0.0139], ["N", 0.5025, 0.3301, 0.0122], ["N", 0.6639, 0.6677, 0.0138], ["N", 0.8335, 0.0039, 0.0132], ["N", 0.6698, 0.166, 0.0123], ["N", 0.8364, 0.501, 0.0146], ["N", 0.0002, 0.8339, 0.0162], ["N", 0.0011, 0.3366, 0.0122], ["Ga", 0.1675, 0.6665, 0.0551], ["Ga", 0.3347, 0.0009, 0.0546], ["Ga", 0.1678, 0.1677, 0.0551], ["Ga", 0.3341, 0.4999, 0.0544], ["Ga", 0.5001, 0.834, 0.0546], ["Ga", 0.5007, 0.333, 0.0539], ["Ga", 0.6649, 0.6669, 0.055], ["Ga", 0.8322, 0.001, 0.0546], ["Ga", 0.6674, 0.1663, 0.0538], ["Ga", 0.8337, 0.499, 0.0553], ["Ga", 0.0004, 0.8335, 0.0566], ["Ga", 0.9996, 0.3331, 0.0539], ["N", 0.0, 0.5, 0.0683], ["N", 0.1667, 0.8333, 0.0683], ["N", 0.0, 0.0, 0.0683], ["N", 0.1667, 0.3333, 0.0683], ["N", 0.3333, 0.6667, 0.0683], ["N", 0.3333, 0.1667, 0.0683], ["N", 0.5, 0.5, 0.0683], ["N", 0.6667, 0.8333, 0.0683], ["N", 0.5, 0.0, 0.0683], ["N", 0.6667, 0.3333, 0.0683], ["N", 0.8333, 0.6667, 0.0683], ["N", 0.8333, 0.1667, 0.0683], ["Ga", 0.0, 0.5, 0.1095], ["Ga", 0.1667, 0.8333, 0.1095], ["Ga", 0.0, 0.0, 0.1095], ["Ga", 0.1667, 0.3333, 0.1095], ["Ga", 0.3333, 0.6667, 0.1095], ["Ga", 0.3333, 0.1667, 0.1095], ["Ga", 0.5, 0.5, 0.1095], ["Ga", 0.6667, 0.8333, 0.1095], ["Ga", 0.5, 0.0, 0.1095], ["Ga", 0.6667, 0.3333, 0.1095], ["Ga", 0.8333, 0.6667, 0.1095], ["Ga", 0.8333, 0.1667, 0.1095], ["N", 0.1667, 0.6667, 0.123], ["N", 0.3333, 1.0, 0.123], ["N", 0.1667, 0.1667, 0.123], ["N", 0.3333, 0.5, 0.123], ["N", 0.5, 0.8333, 0.123], ["N", 0.5, 0.3333, 0.123], ["N", 0.6667, 0.6667, 0.123], ["N", 0.8333, 1.0, 0.123], ["N", 0.6667, 0.1667, 0.123], ["N", 0.8333, 0.5, 0.123], ["N", 0.0, 0.8333, 0.123], ["N", 1.0, 0.3333, 0.123], ["Ga", 0.1667, 0.6667, 0.1643], ["Ga", 0.3333, 1.0, 0.1643], ["Ga", 0.1667, 0.1667, 0.1643], ["Ga", 0.3333, 0.5, 0.1643], ["Ga", 0.5, 0.8333, 0.1643], ["Ga", 0.5, 0.3333, 0.1643], ["Ga", 0.6667, 0.6667, 0.1643], ["Ga", 0.8333, 1.0, 0.1643], ["Ga", 0.6667, 0.1667, 0.1643], ["Ga", 0.8333, 0.5, 0.1643], ["Ga", 0.0, 0.8333, 0.1643], ["Ga", 1.0, 0.3333, 0.1643], ["N", 0.0, 0.5, 0.1778], ["N", 0.1667, 0.8333, 0.1778], ["N", 0.0, 0.0, 0.1778], ["N", 0.1667, 0.3333, 0.1778], ["N", 0.3333, 0.6667, 0.1778], ["N", 0.3333, 0.1667, 0.1778], ["N", 0.5, 0.5, 0.1778], ["N", 0.6667, 0.8333, 0.1778], ["N", 0.5, 0.0, 0.1778], ["N", 0.6667, 0.3333, 0.1778], ["N", 0.8333, 0.6667, 0.1778], ["N", 0.8333, 0.1667, 0.1778], ["Ga", 0.0, 0.5, 0.2191], ["Ga", 0.1667, 0.8333, 0.2191], ["Ga", 0.0, 0.0, 0.2191], ["Ga", 0.1667, 0.3333, 0.2191], ["Ga", 0.3333, 0.6667, 0.2191], ["Ga", 0.3333, 0.1667, 0.2191], ["Ga", 0.5, 0.5, 0.2191], ["Ga", 0.6667, 0.8333, 0.2191], ["Ga", 0.5, 0.0, 0.2191], ["Ga", 0.6667, 0.3333, 0.2191], ["Ga", 0.8333, 0.6667, 0.2191], ["Ga", 0.8333, 0.1667, 0.2191], ["N", 0.1667, 0.6667, 0.2326], ["N", 0.3333, 1.0, 0.2326], ["N", 0.1667, 0.1667, 0.2326], ["N", 0.3333, 0.5, 0.2326], ["N", 0.5, 0.8333, 0.2326], ["N", 0.5, 0.3333, 0.2326], ["N", 0.6667, 0.6667, 0.2326], ["N", 0.8333, 1.0, 0.2326], ["N", 0.6667, 0.1667, 0.2326], ["N", 0.8333, 0.5, 0.2326], ["N", 0.0, 0.8333, 0.2326], ["N", 1.0, 0.3333, 0.2326], ["H", 0.3333, 1.0, 0.2541], ["H", 0.1667, 0.1667, 0.2541], ["H", 0.3333, 0.5, 0.2541], ["H", 0.5, 0.8333, 0.2541], ["H", 0.6667, 0.6667, 0.2541], ["H", 0.6667, 0.1667, 0.2541], ["H", 0.8333, 0.5, 0.2541], ["H", 0.0, 0.8333, 0.2541], ["H", 1.0, 0.3333, 0.2541], ["O", 0.5256, 0.3396, 0.6807], ["O", 0.3163, 0.9851, 0.6786], ["Sc", 0.1903, 0.3139, 0.7064], ["O", 0.2808, 0.3513, 0.9086], ["Sc", 0.844, 0.6209, 0.8814], ["O", 0.1221, 0.9875, 0.8454], ["O", 0.2967, 0.4299, 0.8455], ["Sc", 0.3351, 0.9818, 0.7208], ["O", 0.2061, 0.1918, 0.6775], ["O", 0.8282, 0.2828, 0.7269], ["Sc", 0.2459, 0.5073, 0.8844], ["O", 0.8354, 0.447, 0.685], ["O", 0.8447, 0.695, 0.9657], ["O", 0.1703, 0.3353, 0.6288], ["Sc", 0.0337, 0.939, 0.8866], ["O", 0.6495, 0.3205, 0.6296], ["O", 0.5003, 0.6371, 0.7954], ["Sc", 0.1523, 0.0054, 0.6584], ["O", 0.8425, 0.4987, 0.914], ["P", 0.8331, 0.588, 0.7474], ["Sc", 0.3517, 0.513, 0.76], ["O", 0.1041, 0.5029, 0.91], ["O", 0.9082, 0.6069, 0.8427], ["Sc", 0.161, 0.1729, 0.9346], ["Sc", 0.8837, 0.6684, 0.8061], ["O", 0.364, 0.4931, 0.6806], ["Sc", 0.3934, 0.2744, 0.8905], ["O", 0.3136, 0.8471, 0.9204], ["O", 0.3018, 0.7971, 0.7377], ["Sc", 0.6596, 0.0116, 0.6545], ["O", 0.9833, 0.9627, 0.9634], ["O", 0.9762, 0.8084, 0.9233], ["O", 0.015, 0.3098, 0.6865], ["O", 0.4193, 0.6369, 0.9071], ["Sc", 0.3347, 0.3377, 0.6503], ["O", 0.0269, 0.5397, 0.9615], ["O", 0.1877, 0.3312, 0.9613], ["Sc", 0.9987, 0.3202, 0.6452], ["O", 0.1674, 0.8465, 0.632], ["O", 0.3643, 0.3634, 0.7311], ["Sc", 0.8331, 0.8375, 0.6567], ["O", 0.8243, 0.6705, 0.6324], ["O", 0.0876, 0.7348, 0.7992], ["O", 0.0489, 0.1539, 0.7285], ["Sc", 0.4793, 0.8264, 0.9356], ["O", 0.2404, 0.5799, 0.7868], ["P", 0.9778, 0.8223, 0.9547], ["O", 0.8554, 0.1828, 0.9565], ["O", 0.3133, 0.9393, 0.836], ["Sc", 0.1321, 0.7407, 0.8443], ["O", 0.4896, 0.6494, 0.7302], ["Sc", 0.6665, 0.2909, 0.7103], ["Sc", 0.9976, 0.4677, 0.7067], ["Sc", 0.3226, 0.6638, 0.7086], ["O", 0.6272, 0.5403, 0.8964], ["O", 0.2934, 0.1201, 0.8042], ["O", 0.4855, 0.507, 0.6288], ["Sc", 0.6493, 0.444, 0.9329], ["O", 0.2327, 0.6385, 0.8538], ["O", 0.3425, 0.6836, 0.6305], ["P", 0.2722, 0.0505, 0.8334], ["O", 0.5166, 0.4897, 0.9594], ["O", 0.8308, 0.7972, 0.8776], ["O", 0.3319, 0.1667, 0.631], ["Sc", 0.6248, 0.7244, 0.8867], ["O", 0.7567, 0.7511, 0.8118], ["O", 0.8237, 0.1578, 0.6303], ["O", 0.4801, 0.8104, 0.6816], ["O", 0.8792, 0.7435, 0.7485], ["Sc", 0.9011, 0.3859, 0.9386], ["O", 0.6571, 0.6855, 0.6824], ["Sc", 0.4948, 0.1685, 0.6554], ["O", 0.5142, 0.2503, 0.9168], ["Sc", 0.8084, 0.4907, 0.647], ["O", 0.3283, 0.3517, 0.7836], ["O", 0.2944, 0.133, 0.9609], ["O", 0.6619, 0.8359, 0.6319], ["Sc", 0.8696, 0.1352, 0.7143], ["O", 0.358, 0.6626, 0.962], ["Sc", 0.5295, 0.4949, 0.7044], ["O", 0.7969, 0.9451, 0.734], ["P", 0.6054, 0.651, 0.8187], ["O", 0.5518, 0.7002, 0.8446], ["Sc", 0.355, 0.4988, 0.9423], ["O", 0.2408, 0.0858, 0.9054], ["O", 0.3709, 0.189, 0.8512], ["Sc", 0.2901, 0.8037, 0.6552], ["O", 0.9706, 0.4752, 0.6301], ["Sc", 0.8089, 0.0025, 0.935], ["O", 0.7223, 0.3588, 0.9614], ["O", 0.1921, 0.0112, 0.7403], ["Sc", 0.4913, 0.6624, 0.6519], ["Sc", 0.1199, 0.6896, 0.9211], ["O", 0.9924, 0.9805, 0.6318], ["O", 0.7815, 0.9829, 0.6812], ["Sc", 0.332, 0.6019, 0.8238], ["Sc", 0.9862, 0.9431, 0.7274], ["O", 0.7896, 0.5228, 0.7769], ["O", 0.9885, 0.8928, 0.6866], ["O", 0.664, 0.8606, 0.9614], ["O", 0.4891, 0.9973, 0.632], ["Sc", 0.6444, 0.8202, 0.7094], ["O", 0.9856, 0.0651, 0.9116], ["O", 0.5817, 0.5028, 0.825], ["O", 0.6513, 0.8979, 0.908], ["O", 0.49, 0.9962, 0.9597], ["O", 0.1694, 0.645, 0.6841], ["Sc", 0.1551, 0.673, 0.766], ["Sc", 0.3771, 0.0528, 0.9339], ["O", 0.0708, 0.7559, 0.8833], ["O", 0.969, 0.5813, 0.7397], ["O", 0.1891, 0.4903, 0.731], ["O", 0.1148, 0.8257, 0.964], ["Sc", 0.3305, 0.1993, 0.757], ["Sc", 0.3795, 0.3398, 0.8216], ["O", 0.6242, 0.1375, 0.6817], ["O", 0.4763, 0.169, 0.7367], ["O", 0.7076, 0.5017, 0.7277]]}, "structure_after_r2scan": {"lattice_angstrom": [[9.567, 5.524, 0.0], [-9.567, 5.524, 0.0], [0.0, 0.0, 47.42]], "sites_fractional": [["Ga", 0.9931, 0.4996, 0.5911], ["Ga", 0.1632, 0.8323, 0.5932], ["Ga", 0.9994, 0.9984, 0.5932], ["Ga", 0.161, 0.3337, 0.5902], ["Ga", 0.3319, 0.6655, 0.5918], ["Ga", 0.3321, 0.1647, 0.5911], ["Ga", 0.4981, 0.4989, 0.5899], ["Ga", 0.6656, 0.8334, 0.592], ["Ga", 0.4961, 0.9974, 0.5925], ["Ga", 0.6621, 0.3289, 0.5901], ["Ga", 0.8308, 0.6671, 0.5933], ["Ga", 0.8281, 0.1637, 0.5919], ["N", 0.1641, 0.6657, 0.579], ["N", 0.3306, 0.9977, 0.5784], ["N", 0.1643, 0.1659, 0.5787], ["N", 0.3298, 0.4993, 0.5775], ["N", 0.4994, 0.8333, 0.5784], ["N", 0.4965, 0.3314, 0.5773], ["N", 0.6657, 0.6676, 0.5784], ["N", 0.8333, 0.9993, 0.5789], ["N", 0.6626, 0.1622, 0.5778], ["N", 0.8271, 0.5004, 0.5779], ["N", 0.9977, 0.8314, 0.5788], ["N", 0.9935, 0.3316, 0.5779], ["Ga", 0.1666, 0.667, 0.5375], ["Ga", 0.3331, 0.9994, 0.5373], ["Ga", 0.1661, 0.1661, 0.5373], ["Ga", 0.3328, 0.5003, 0.5367], ["Ga", 0.5003, 0.8337, 0.5373], ["Ga", 0.4994, 0.3329, 0.5365], ["Ga", 0.6674, 0.6673, 0.5372], ["Ga", 0.8337, 0.9999, 0.5375], ["Ga", 0.6661, 0.1656, 0.5369], ["Ga", 0.8325, 0.5008, 0.537], ["Ga", 0.9997, 0.8329, 0.5376], ["Ga", 0.9988, 0.333, 0.5369], ["N", 0.0, 0.5, 0.5234], ["N", 0.1667, 0.8333, 0.5234], ["N", 0.0, 0.0, 0.5234], ["N", 0.1667, 0.3333, 0.5234], ["N", 0.3333, 0.6667, 0.5234], ["N", 0.3333, 0.1667, 0.5234], ["N", 0.5, 0.5, 0.5234], ["N", 0.6667, 0.8333, 0.5234], ["N", 0.5, 0.0, 0.5234], ["N", 0.6667, 0.3333, 0.5234], ["N", 0.8333, 0.6667, 0.5234], ["N", 0.8333, 0.1667, 0.5234], ["Ga", 0.0, 0.5, 0.4821], ["Ga", 0.1667, 0.8333, 0.4821], ["Ga", 0.0, 0.0, 0.4821], ["Ga", 0.1667, 0.3333, 0.4821], ["Ga", 0.3333, 0.6667, 0.4821], ["Ga", 0.3333, 0.1667, 0.4821], ["Ga", 0.5, 0.5, 0.4821], ["Ga", 0.6667, 0.8333, 0.4821], ["Ga", 0.5, 0.0, 0.4821], ["Ga", 0.6667, 0.3333, 0.4821], ["Ga", 0.8333, 0.6667, 0.4821], ["Ga", 0.8333, 0.1667, 0.4821], ["N", 0.1667, 0.6667, 0.4686], ["N", 0.3333, 1.0, 0.4686], ["N", 0.1667, 0.1667, 0.4686], ["N", 0.3333, 0.5, 0.4686], ["N", 0.5, 0.8333, 0.4686], ["N", 0.5, 0.3333, 0.4686], ["N", 0.6667, 0.6667, 0.4686], ["N", 0.8333, 1.0, 0.4686], ["N", 0.6667, 0.1667, 0.4686], ["N", 0.8333, 0.5, 0.4686], ["N", 0.0, 0.8333, 0.4686], ["N", 1.0, 0.3333, 0.4686], ["Ga", 0.1667, 0.6667, 0.4274], ["Ga", 0.3333, 1.0, 0.4274], ["Ga", 0.1667, 0.1667, 0.4274], ["Ga", 0.3333, 0.5, 0.4274], ["Ga", 0.5, 0.8333, 0.4274], ["Ga", 0.5, 0.3333, 0.4274], ["Ga", 0.6667, 0.6667, 0.4274], ["Ga", 0.8333, 1.0, 0.4274], ["Ga", 0.6667, 0.1667, 0.4274], ["Ga", 0.8333, 0.5, 0.4274], ["Ga", 0.0, 0.8333, 0.4274], ["Ga", 1.0, 0.3333, 0.4274], ["N", 0.0, 0.5, 0.4139], ["N", 0.1667, 0.8333, 0.4139], ["N", 0.0, 0.0, 0.4139], ["N", 0.1667, 0.3333, 0.4139], ["N", 0.3333, 0.6667, 0.4139], ["N", 0.3333, 0.1667, 0.4139], ["N", 0.5, 0.5, 0.4139], ["N", 0.6667, 0.8333, 0.4139], ["N", 0.5, 0.0, 0.4139], ["N", 0.6667, 0.3333, 0.4139], ["N", 0.8333, 0.6667, 0.4139], ["N", 0.8333, 0.1667, 0.4139], ["Ga", 0.0, 0.5, 0.3726], ["Ga", 0.1667, 0.8333, 0.3726], ["Ga", 0.0, 0.0, 0.3726], ["Ga", 0.1667, 0.3333, 0.3726], ["Ga", 0.3333, 0.6667, 0.3726], ["Ga", 0.3333, 0.1667, 0.3726], ["Ga", 0.5, 0.5, 0.3726], ["Ga", 0.6667, 0.8333, 0.3726], ["Ga", 0.5, 0.0, 0.3726], ["Ga", 0.6667, 0.3333, 0.3726], ["Ga", 0.8333, 0.6667, 0.3726], ["Ga", 0.8333, 0.1667, 0.3726], ["N", 0.1667, 0.6667, 0.3591], ["N", 0.3333, 1.0, 0.3591], ["N", 0.1667, 0.1667, 0.3591], ["N", 0.3333, 0.5, 0.3591], ["N", 0.5, 0.8333, 0.3591], ["N", 0.5, 0.3333, 0.3591], ["N", 0.6667, 0.6667, 0.3591], ["N", 0.8333, 1.0, 0.3591], ["N", 0.6667, 0.1667, 0.3591], ["N", 0.8333, 0.5, 0.3591], ["N", 0.0, 0.8333, 0.3591], ["N", 1.0, 0.3333, 0.3591], ["H", 0.3333, 1.0, 0.3376], ["H", 0.1667, 0.1667, 0.3376], ["H", 0.3333, 0.5, 0.3376], ["H", 0.5, 0.8333, 0.3376], ["H", 0.6667, 0.6667, 0.3376], ["H", 0.6667, 0.1667, 0.3376], ["H", 0.8333, 0.5, 0.3376], ["H", 0.0, 0.8333, 0.3376], ["H", 1.0, 0.3333, 0.3376], ["Ga", 0.007, 0.509, 0.9991], ["Ga", 0.169, 0.8347, 0.0038], ["Ga", 0.0008, 1.0, 0.0041], ["Ga", 0.1692, 0.3342, 0.9995], ["Ga", 0.3394, 0.6678, 0.0002], ["Ga", 0.3321, 0.1645, 0.9987], ["Ga", 0.5063, 0.4982, 0.9986], ["Ga", 0.6669, 0.8358, 0.9991], ["Ga", 0.5029, 0.0005, 0.9981], ["Ga", 0.6759, 0.3346, 0.9987], ["Ga", 0.8332, 0.6665, 0.0044], ["Ga", 0.8378, 0.1705, 0.9963], ["N", 0.1735, 0.6697, 0.0139], ["N", 0.3372, 0.0019, 0.0134], ["N", 0.1683, 0.1675, 0.0138], ["N", 0.3388, 0.499, 0.013], ["N", 0.5022, 0.8361, 0.0137], ["N", 0.5041, 0.3303, 0.012], ["N", 0.6658, 0.6681, 0.0135], ["N", 0.8352, 0.0044, 0.0129], ["N", 0.6712, 0.1661, 0.012], ["N", 0.8381, 0.5021, 0.0143], ["N", 0.0013, 0.8343, 0.0163], ["N", 0.0025, 0.337, 0.012], ["Ga", 0.1676, 0.6661, 0.055], ["Ga", 0.3353, 0.0013, 0.0546], ["Ga", 0.1679, 0.1678, 0.055], ["Ga", 0.3343, 0.4998, 0.0543], ["Ga", 0.5001, 0.8342, 0.0544], ["Ga", 0.5008, 0.333, 0.0538], ["Ga", 0.6651, 0.6669, 0.0548], ["Ga", 0.8324, 0.0012, 0.0544], ["Ga", 0.6675, 0.1663, 0.0536], ["Ga", 0.8339, 0.4991, 0.0551], ["Ga", 0.0002, 0.8335, 0.0566], ["Ga", 0.9997, 0.3332, 0.0537], ["N", 0.0, 0.5, 0.0683], ["N", 0.1667, 0.8333, 0.0683], ["N", 0.0, 0.0, 0.0683], ["N", 0.1667, 0.3333, 0.0683], ["N", 0.3333, 0.6667, 0.0683], ["N", 0.3333, 0.1667, 0.0683], ["N", 0.5, 0.5, 0.0683], ["N", 0.6667, 0.8333, 0.0683], ["N", 0.5, 0.0, 0.0683], ["N", 0.6667, 0.3333, 0.0683], ["N", 0.8333, 0.6667, 0.0683], ["N", 0.8333, 0.1667, 0.0683], ["Ga", 0.0, 0.5, 0.1095], ["Ga", 0.1667, 0.8333, 0.1095], ["Ga", 0.0, 0.0, 0.1095], ["Ga", 0.1667, 0.3333, 0.1095], ["Ga", 0.3333, 0.6667, 0.1095], ["Ga", 0.3333, 0.1667, 0.1095], ["Ga", 0.5, 0.5, 0.1095], ["Ga", 0.6667, 0.8333, 0.1095], ["Ga", 0.5, 0.0, 0.1095], ["Ga", 0.6667, 0.3333, 0.1095], ["Ga", 0.8333, 0.6667, 0.1095], ["Ga", 0.8333, 0.1667, 0.1095], ["N", 0.1667, 0.6667, 0.123], ["N", 0.3333, 1.0, 0.123], ["N", 0.1667, 0.1667, 0.123], ["N", 0.3333, 0.5, 0.123], ["N", 0.5, 0.8333, 0.123], ["N", 0.5, 0.3333, 0.123], ["N", 0.6667, 0.6667, 0.123], ["N", 0.8333, 1.0, 0.123], ["N", 0.6667, 0.1667, 0.123], ["N", 0.8333, 0.5, 0.123], ["N", 0.0, 0.8333, 0.123], ["N", 1.0, 0.3333, 0.123], ["Ga", 0.1667, 0.6667, 0.1643], ["Ga", 0.3333, 1.0, 0.1643], ["Ga", 0.1667, 0.1667, 0.1643], ["Ga", 0.3333, 0.5, 0.1643], ["Ga", 0.5, 0.8333, 0.1643], ["Ga", 0.5, 0.3333, 0.1643], ["Ga", 0.6667, 0.6667, 0.1643], ["Ga", 0.8333, 1.0, 0.1643], ["Ga", 0.6667, 0.1667, 0.1643], ["Ga", 0.8333, 0.5, 0.1643], ["Ga", 0.0, 0.8333, 0.1643], ["Ga", 1.0, 0.3333, 0.1643], ["N", 0.0, 0.5, 0.1778], ["N", 0.1667, 0.8333, 0.1778], ["N", 0.0, 0.0, 0.1778], ["N", 0.1667, 0.3333, 0.1778], ["N", 0.3333, 0.6667, 0.1778], ["N", 0.3333, 0.1667, 0.1778], ["N", 0.5, 0.5, 0.1778], ["N", 0.6667, 0.8333, 0.1778], ["N", 0.5, 0.0, 0.1778], ["N", 0.6667, 0.3333, 0.1778], ["N", 0.8333, 0.6667, 0.1778], ["N", 0.8333, 0.1667, 0.1778], ["Ga", 0.0, 0.5, 0.2191], ["Ga", 0.1667, 0.8333, 0.2191], ["Ga", 0.0, 0.0, 0.2191], ["Ga", 0.1667, 0.3333, 0.2191], ["Ga", 0.3333, 0.6667, 0.2191], ["Ga", 0.3333, 0.1667, 0.2191], ["Ga", 0.5, 0.5, 0.2191], ["Ga", 0.6667, 0.8333, 0.2191], ["Ga", 0.5, 0.0, 0.2191], ["Ga", 0.6667, 0.3333, 0.2191], ["Ga", 0.8333, 0.6667, 0.2191], ["Ga", 0.8333, 0.1667, 0.2191], ["N", 0.1667, 0.6667, 0.2326], ["N", 0.3333, 1.0, 0.2326], ["N", 0.1667, 0.1667, 0.2326], ["N", 0.3333, 0.5, 0.2326], ["N", 0.5, 0.8333, 0.2326], ["N", 0.5, 0.3333, 0.2326], ["N", 0.6667, 0.6667, 0.2326], ["N", 0.8333, 1.0, 0.2326], ["N", 0.6667, 0.1667, 0.2326], ["N", 0.8333, 0.5, 0.2326], ["N", 0.0, 0.8333, 0.2326], ["N", 1.0, 0.3333, 0.2326], ["H", 0.3333, 1.0, 0.2541], ["H", 0.1667, 0.1667, 0.2541], ["H", 0.3333, 0.5, 0.2541], ["H", 0.5, 0.8333, 0.2541], ["H", 0.6667, 0.6667, 0.2541], ["H", 0.6667, 0.1667, 0.2541], ["H", 0.8333, 0.5, 0.2541], ["H", 0.0, 0.8333, 0.2541], ["H", 1.0, 0.3333, 0.2541], ["O", 0.586, 0.3596, 0.6801], ["O", 0.3234, 0.9791, 0.6781], ["Sc", 0.2121, 0.3087, 0.7072], ["O", 0.2808, 0.3499, 0.9084], ["Sc", 0.8417, 0.6081, 0.8784], ["O", 0.1287, 0.9911, 0.8458], ["O", 0.3137, 0.4276, 0.8452], ["Sc", 0.3647, 0.981, 0.7195], ["O", 0.2337, 0.1918, 0.6778], ["O", 0.8471, 0.2701, 0.7273], ["Sc", 0.2466, 0.5008, 0.8842], ["O", 0.8661, 0.4104, 0.6804], ["O", 0.8527, 0.6974, 0.9652], ["O", 0.1494, 0.3373, 0.6294], ["Sc", 0.036, 0.9334, 0.8865], ["O", 0.6481, 0.3136, 0.6286], ["O", 0.5177, 0.6297, 0.7956], ["Sc", 0.1628, 0.0012, 0.6583], ["O", 0.8419, 0.4953, 0.9128], ["P", 0.8578, 0.5813, 0.7473], ["Sc", 0.3739, 0.5102, 0.7601], ["O", 0.1032, 0.4988, 0.9091], ["O", 0.9164, 0.6055, 0.8401], ["Sc", 0.1624, 0.1703, 0.9339], ["Sc", 0.9005, 0.6701, 0.8031], ["O", 0.3776, 0.4876, 0.6804], ["Sc", 0.4031, 0.283, 0.8903], ["O", 0.3122, 0.8433, 0.9196], ["O", 0.3245, 0.794, 0.7367], ["Sc", 0.6601, 0.004, 0.6553], ["O", 0.9886, 0.9634, 0.9633], ["O", 0.9948, 0.8129, 0.9237], ["O", 0.0381, 0.2991, 0.6878], ["O", 0.4199, 0.6337, 0.9069], ["Sc", 0.3119, 0.3342, 0.6474], ["O", 0.027, 0.5378, 0.9608], ["O", 0.1895, 0.3298, 0.9611], ["Sc", 0.9781, 0.3309, 0.649], ["O", 0.1745, 0.8432, 0.632], ["O", 0.3901, 0.3605, 0.7306], ["Sc", 0.8435, 0.8373, 0.6564], ["O", 0.8218, 0.6635, 0.6328], ["O", 0.1049, 0.731, 0.7987], ["O", 0.0757, 0.1457, 0.7296], ["Sc", 0.4784, 0.824, 0.935], ["O", 0.2659, 0.5828, 0.7864], ["P", 0.9878, 0.825, 0.955], ["O", 0.8569, 0.1813, 0.9562], ["O", 0.316, 0.9343, 0.8382], ["Sc", 0.138, 0.7322, 0.8437], ["O", 0.5089, 0.6443, 0.7298], ["Sc", 0.6868, 0.2824, 0.71], ["Sc", 0.0188, 0.4536, 0.7085], ["Sc", 0.3398, 0.6571, 0.7082], ["O", 0.6124, 0.5208, 0.895], ["O", 0.304, 0.1142, 0.805], ["O", 0.4818, 0.4965, 0.6284], ["Sc", 0.6505, 0.4413, 0.9324], ["O", 0.2391, 0.6299, 0.8529], ["O", 0.3525, 0.6822, 0.6305], ["P", 0.279, 0.0483, 0.8347], ["O", 0.5197, 0.4899, 0.9591], ["O", 0.8292, 0.7833, 0.8792], ["O", 0.3348, 0.169, 0.6306], ["Sc", 0.6242, 0.7166, 0.8871], ["O", 0.772, 0.7499, 0.8119], ["O", 0.821, 0.159, 0.6314], ["O", 0.4927, 0.8058, 0.6814], ["O", 0.9079, 0.7375, 0.7511], ["Sc", 0.9013, 0.3833, 0.9381], ["O", 0.6699, 0.6825, 0.6817], ["Sc", 0.4992, 0.1682, 0.6553], ["O", 0.5149, 0.2479, 0.9172], ["Sc", 0.7866, 0.4778, 0.6505], ["O", 0.35, 0.3468, 0.783], ["O", 0.2965, 0.1331, 0.9607], ["O", 0.669, 0.834, 0.632], ["Sc", 0.8952, 0.1262, 0.7147], ["O", 0.3591, 0.6606, 0.9618], ["Sc", 0.5487, 0.4926, 0.7034], ["O", 0.8218, 0.9331, 0.7334], ["P", 0.6219, 0.648, 0.8192], ["O", 0.5652, 0.6996, 0.8443], ["Sc", 0.3562, 0.4968, 0.9421], ["O", 0.2429, 0.0858, 0.905], ["O", 0.3806, 0.187, 0.8521], ["Sc", 0.2943, 0.7962, 0.6554], ["O", 0.9569, 0.4787, 0.629], ["Sc", 0.8091, 0.9991, 0.9347], ["O", 0.725, 0.3586, 0.9612], ["O", 0.2185, 0.0028, 0.7395], ["Sc", 0.5018, 0.6583, 0.6516], ["Sc", 0.1179, 0.6854, 0.92], ["O", 0.0017, 0.9801, 0.6319], ["O", 0.7903, 0.9816, 0.6815], ["Sc", 0.3495, 0.6008, 0.8241], ["Sc", 0.0104, 0.9353, 0.7279], ["O", 0.8047, 0.5106, 0.7761], ["O", 0.9995, 0.8901, 0.6865], ["O", 0.6653, 0.8586, 0.9612], ["O", 0.4942, 0.9973, 0.632], ["Sc", 0.6616, 0.8168, 0.7094], ["O", 0.9852, 0.0578, 0.9113], ["O", 0.6001, 0.5018, 0.8265], ["O", 0.652, 0.8931, 0.9078], ["O", 0.4887, 0.9934, 0.9594], ["O", 0.1832, 0.6334, 0.6842], ["Sc", 0.1802, 0.675, 0.7659], ["Sc", 0.3751, 0.05, 0.9332], ["O", 0.066, 0.7448, 0.8821], ["O", 0.9936, 0.5747, 0.7401], ["O", 0.2093, 0.4837, 0.7313], ["O", 0.123, 0.8288, 0.9651], ["Sc", 0.3495, 0.1936, 0.7562], ["Sc", 0.3965, 0.3366, 0.8214], ["O", 0.6162, 0.1218, 0.6829], ["O", 0.4991, 0.1702, 0.7359], ["O", 0.744, 0.5059, 0.725]]}, "definitions": "The barrier for holes is the channel's valence edge less the insulator's, and that for electrons is the insulator's conduction edge less the channel's. By our own rule, the glass's valence edge passes over one filled level for every 20 anions, which in oxides usually puts it 0.2 to 0.7 eV under the highest, and with nitrogen can put it further. Its conduction edge passes over up to as many empty levels that are spread over fewer than ten atoms.", "run_times": ["r²SCAN and HSE06 on the channel's crystal (4 atoms): 11 s on 16 vCPUs (Intel Xeon).", "melt, quench and vibrations of the glass with PET-MAD, 6 runs (104 atoms): 1,807 to 1,919 s each on 4 vCPUs (AMD EPYC).", "r²SCAN relaxation of the glass in the DFT code, 6 runs (104 atoms): 83 to 301 s each on 16 vCPUs (AMD EPYC, Intel Xeon).", "levels of the glass in the DFT code, once with HSE06 and twice with dielectric-dependent PBE0, 6 runs (104 atoms): 237 to 452 s each on 16 vCPUs (AMD EPYC, Intel Xeon).", "melt and quench of the insulator on the channel with PET-MAD, 10 runs (286 atoms): 876 to 4,459 s each on 16 vCPUs (AMD EPYC, Intel Xeon).", "r²SCAN relaxation of the stack in the DFT code, 10 runs (376 atoms): 408 to 824 s each on 16 vCPUs (AMD EPYC, Intel Xeon)."]}